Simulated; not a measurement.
{"formula": "Sc6SnBi2Te3", "space_group": "C2/m", "property": "Mössbauer parameters", "of": {"nucleus": "119Sn"}, "method": {"name": "r²SCAN+rVV10", "program": "dft", "known_error": "In our tests its isomer shifts missed 27 measured ones by 0.12 mm/s on average, and its splittings were typically a quarter off, and too large for tin(II)."}, "notes": ["The parameters are for atoms at rest. Velocities are for the γ ray of 23.87 keV. The splitting has the sign of eQVzz, for the excited level's tabulated quadrupole moment Q of −132 mb (Stone, IAEA, INDC(NDS)-0833, 2021).", "The isomer shift is against CaSnO₃ or SnO₂, from the density at the nucleus by a straight line that is fitted to the measured shifts of 27 sites. How well it ranks similar crystals hasn't been tested.", "Spin–orbit coupling is left out, which can move the gradients at and beside Sn, Bi and Te. In our tests it moved some heavy elements' by next to nothing, and Bi's in Bi₂Se₃ by over half."], "structure": {"cell": {"a": 18.222, "b": 4.175, "c": 8.373, "beta": 103.36}, "sites": [["Sc", "4i", 0.1613, 0, 0.0817], ["Sc", "4i", 0.1671, 0, 0.5814], ["Sc", "4i", 0.4997, 0, 0.238], ["Sn", "2a", 0, 0, 0], ["Bi", "4i", 0.3335, 0, 0.6667], ["Te", "2c", 0, 0, 0.5], ["Te", "4i", 0.3316, 0, 0.1665]], "relaxed_in": "r²SCAN+rVV10", "starting_structure": "a calculated one from the Alexandria database"}, "values": {"sites": {"Sn": {"isomer_shift_mm_per_s": 1.88, "quadrupole_splitting_mm_per_s": 0.06, "Vzz_1e21_V_per_m2": -0.77, "asymmetry": 0.1, "Vzz_axis": "towards a neighbouring Sc"}}}, "ground_state": {"method": "r²SCAN+rVV10", "program": "dft", "energy_above_hull_meV_per_atom": 30, "magnetic_order": "none"}, "notes_on_the_results": {"notes": ["At Sn, a coarser mesh of k-points changes the quadrupole splitting by 0.01 mm/s.", "By Löwdin's projections, Sn's valence shell holds 1.47 s and 3.52 p electrons, of which the p orbital along the axis of Vzz holds 1.18 electrons, and the two across it 1.17 each on average. These counts move charge from anions to cations, so they compare only between sites with like neighbours, and to about 0.03 electron. In our tests an imbalance of under 0.2 electron followed the gradient poorly. In a few test crystals an s electron was worth about +3.6 mm/s of shift, and a p electron −0.4."]}, "run_times": {"this_property": ["r²SCAN+rVV10 single point with electric field gradients, 2 runs (12 atoms): 17 s (288 k-points) and 32 s (600 k-points) on 16 vCPUs (AMD EPYC).", "r²SCAN+rVV10 single point (12 atoms, 288 k-points): 21 s on 16 vCPUs (AMD EPYC).", "Together these used 19 vCPU-minutes."]}}